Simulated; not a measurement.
{"formula": "Y2PdAl", "space_group": "Fm-3m", "property": "Bader charges", "method": {"name": "r²SCAN, with Bader's analysis of the density", "program": "our DFT code", "known_error": "In our tests on over 100 crystals, our DFT code's and VASP's mean charges of an element differed by 0.01 e in the median, and by about 0.3 e at most, in perchlorates, where our DFT code's match a calculation with all the electrons."}, "notes": ["A Bader charge is not an oxidation state: in a salt it's usually smaller, and in an alloy it also counts how the atoms share the space.", "Our own script averages the atoms' charges, and gives any maximum of the density on a bond between two like atoms of a non-metal or metalloid to those atoms.", "Electrons between the atoms, as in an electride, count as an atom's unless the density has a maximum there."], "caution": "The crystal's structure or ground state is in some doubt; see the notes after the results.", "values": {"mean_charges_e": {"Y": 1.56, "Pd": -1.75, "Al": -1.37}, "mean_basin_volumes_Å3": {"Y": 16.6, "Pd": 29.5, "Al": 28.7}}, "structure": {"cell": {"a": 7.151}, "sites": [["Y", "8c", 0.25, 0.25, 0.25], ["Pd", "4a", 0, 0, 0], ["Al", "4b", 0.5, 0.5, 0.5]], "relaxed_in": "r²SCAN", "starting_structure": "a calculated one from the Alexandria database"}, "ground_state": {"method": "r²SCAN", "program": "our DFT code", "energy_above_hull_meV_per_atom": 98, "magnetic_order": "none"}, "notes_on_the_results": {"notes": ["The remaining notes are on the crystal's structure and ground state.", "Another structure of this formula, one from Alexandria in space group P4/mmm, lies 53 meV per atom below the crystal."]}, "run_times": {"this_property": ["Our DFT code, r²SCAN single point with Bader charges (4 atoms, 13×13×13 k-mesh): 11 s on 4 vCPUs (Intel Xeon)."]}}